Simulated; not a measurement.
{"formula": "Ag2PbAuCl6", "space_group": "P-1", "property": "refractive index and optical absorption", "method": {"name": "r²SCAN+rVV10 by independent particles, moved to HSE06's gap, without excitons, local fields, phonons or spin–orbit coupling", "program": "dft", "known_error": "We have no test on magnets, and in our tests on 54 other crystals with direct gaps over 1.2 eV, it missed the refractive index measured below the gap by 3% on average."}, "notes": ["The onsets share the error of HSE06's gap. We have no test on such magnets, and in our tests on 44 magnetic insulators of 3d metals HSE06 missed the measured gap by 0.7 eV on average.", "The remaining notes are on the crystal's structure and ground state.", "Without a U, the gap in r²SCAN+rVV10 of a compound with moments on an open d shell can be several times too narrow.", "r²SCAN+rVV10 can choose the wrong magnetic order, or give one to a crystal that really has none."], "caution": "Some of these results are doubtful; see the notes after them.", "structure": {"cell": {"a": 6.55, "b": 7.093, "c": 6.776, "alpha": 110.74, "beta": 115.49, "gamma": 90.6}, "sites": [["Ag", "2i", 0.1962, 0.551, 0.4106], ["Pb", "1a", 0, 0, 0], ["Au", "1e", 0.5, 0.5, 0], ["Cl", "2i", 0.0967, 0.2354, 0.4778], ["Cl", "2i", 0.2663, 0.7109, 0.1586], ["Cl", "2i", 0.4372, 0.2532, 0.1506]], "relaxed_in": "r²SCAN+rVV10", "starting_structure": "a calculated one from the Alexandria database"}, "values": {"refractive_index_at_long_wavelengths": 2.2, "electronic_permittivity": 4.85, "refractive_index_at_589_nm": 2.0, "refractive_index_at_589_nm_by_polarisation": {"at 39° from b": 1.75, "at 63° from a": 2.03, "at 20° from c": 2.2}, "birefringence_at_long_wavelengths": 0.317, "birefringence_at_589_nm": 0.453, "abbe_number": null, "onset_of_direct_absorption_at_1_per_μm_eV": 1.57, "onset_above_band_gap_eV": 0.04, "onset_of_direct_absorption_at_10_per_μm_eV": 1.58, "direct_absorption_at_589_nm_per_μm": 2.5, "efficiency_of_an_ideal_solar_cell_0.5_μm_thick_by_direct_absorption_percent": 29.4}, "ground_state": {"method": "r²SCAN+rVV10", "program": "dft", "energy_above_hull_meV_per_atom": 93, "magnetic_order": "antiferromagnetic"}, "notes_on_the_results": {"notes": ["Every transition is moved up by 0.89 eV, which makes the least direct gap 1.57 eV, as in HSE06. The band gap in HSE06 is 1.53 eV, and without phonons nothing is absorbed between the two.", "The transition across r²SCAN+rVV10's least direct gap is weak: its Kane energy 2|p|²/m is 0.03 eV, as a mean over polarisations. No transition at that point up to 3.0 eV higher has a mean Kane energy of 1 eV. But absorption is strong just above that gap, so the transition across the least direct gap doesn't describe the edge.", "Up to 9 eV, the mean ε₂, smoothed by 0.1 eV, has peaks of 1.6 at 2.3 eV, 0.67 at 3.2 eV and 4.1 at 5.8 eV.", "Light of 589 nm lies above the direct gap, so the index there is the real part of a complex one, which we haven't tested and which can change fast with the wavelength. The mean index doesn't rise from 656 nm to 486, where it is 2.13 and 1.98, so it has no Abbe number.", "Sunlight (AM1.5G) offers 28.2 mA/cm² above the band gap of 1.53 eV, of which a film 500 nm thick on a mirror, with no reflection at its front, absorbs 26.0. With only the radiative loss of a perfect absorber with that gap, a film's efficiency would be 29.4%. That is as uncertain as the absorption near the edge.", "The shift exceeds the gap that it corrects, so the strength of the absorption near the edge is uncertain. Where that absorption is strong, the index is uncertain too, even at long wavelengths. In a magnet one shift for all transitions is crude, and those within an ion's own shell, which colour many such crystals, are missing. If p, d or f levels of Pb and Au form a band edge, spin–orbit coupling mixes them, which can brighten a weak or forbidden transition, though not one that parity forbids."]}, "run_times": {"this_property": ["HSE06 single point with band energies (20 atoms, 18 k-points, bands at 11 k-points, spin-polarised): 2.0 min on 32 vCPUs (Intel Xeon).", "r²SCAN+rVV10 single point with independent-particle optics (20 atoms, 90 k-points, 207 bands, k·p interpolation between the k-points, spin-polarised): 3.8 min on 16 vCPUs (Intel Xeon).", "r²SCAN+rVV10 single point with independent-particle optics (20 atoms, 90 k-points, 1 k-point for the optics, 31 empty bands, spin-polarised): 82 s on 16 vCPUs (Intel Xeon).", "Together these used 2.4 vCPU-hours."]}}